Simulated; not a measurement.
{"formula": "CsRb2MoF6", "space_group": "P2_1/c", "property": "orbital make-up of the electronic states", "method": {"name": "r²SCAN+U (U = 2.7 eV on Mo), with Löwdin's projections of the states", "program": "our DFT code", "known_error": "In our tests on eleven compounds of Cr to Ni, VASP's U, which acts on other orbitals than our DFT code's, gave the d states 1 to 9 points more of the valence edge, in one made the lowest empty state another band's, and moved the d states' centre up by up to 0.4 eV and the anion's p down by up to 0.6 in the five where those were compared, while another choice of orbitals often changes a share by 10 to 60% of itself."}, "notes": ["Our DFT code projects the states on free atoms' orbitals, made orthogonal by Löwdin's method, and our own script averages over energy, so counts and shares are approximate.", "A shell's centre is the mean energy of the middle 80% of its filled states, over all its element's atoms, and its marks are the means around their 10% and 90% points. Its count includes its share of the bonds, so a formally empty shell has one too.", "What a shell has below the lowest energy that is counted, as in the 2s bands of N, O and F, is left out, so its count can be short.", "Energies are from the valence-band top, and states are counted down to −12 eV, or −17 for Cs 5p and Rb 4p. A shell may have gaps between its marks, so its centre is a mean and needn't be a level. Weight in a distant band can pull a mark far out, and the centre too.", "The U lowers the filled states of the shell that it acts on and raises the empty ones, so these figures depend on its size.", "The shares of the highest filled and the lowest empty state are means over any states that are degenerate with them. Those within 0.3 eV can differ, since a flatter band nearby can outweigh that state.", "The empty d shell of Cs isn't projected on, so the other atoms' shares take in part of that weight.", "These states are calculated without spin–orbit coupling, which would split Cs 5p and Rb 4p.", "The remaining notes are on the crystal's structure and ground state.", "The gap in r²SCAN+U may be too narrow, but a U on Mo or W can also open a gap in a crystal that is really a metal.", "r²SCAN+U can choose the wrong magnetic order, or give one to a crystal that really has none."], "caution": "Some of these results are doubtful; see the notes after them.", "values": {"filled_shells": {"Cs 5p": {"electrons_per_atom": 5.9, "centre_eV": -7.65, "lower_mark_eV": -7.7, "upper_mark_eV": -6.3}, "Rb 4p": {"electrons_per_atom": 6.0, "centre_eV": -10.03, "lower_mark_eV": -10.1, "upper_mark_eV": -9.9}, "Mo 4d": {"electrons_per_atom": 3.9, "centre_eV": -2.34, "lower_mark_eV": -5.2, "upper_mark_eV": 0.0}, "F 2p": {"electrons_per_atom": 5.7, "centre_eV": -3.98, "lower_mark_eV": -5.1, "upper_mark_eV": -3.2}}, "shares_within_0.3_eV_of_the_valence_band_top_percent": {"Mo 4d": 67, "F 2p": 30, "the rest": 3}, "shares_within_0.3_eV_of_the_conduction_band_bottom_percent": {"F 2p": 1, "the rest": 99}, "shares_of_the_highest_filled_state_percent": {"Mo 4d": 67, "F 2p": 31, "the rest": 2}, "shares_of_the_lowest_empty_state_percent": {"the rest": 100}, "other_spins_edge_below_the_valence_band_top_eV": 3.07, "other_spins_edge_above_the_conduction_band_bottom_eV": 0.15, "top_and_bottom_have_opposite_spins": false}, "structure": {"cell": {"a": 6.509, "b": 6.944, "c": 11.154, "beta": 124.31}, "sites": [["Cs", "2a", 0, 0, 0], ["Rb", "4e", 0.2234, 0.0479, 0.7398], ["Mo", "2d", 0.5, 0, 0.5], ["F", "4e", 0.2014, 0.1598, 0.4635], ["F", "4e", 0.2647, 0.7379, 0.9134], ["F", "4e", 0.4137, 0.0794, 0.2974]], "relaxed_in": "r²SCAN+U (U = 2.7 eV on Mo)", "starting_structure": "a calculated one from the Alexandria database"}, "ground_state": {"method": "r²SCAN+U", "program": "our DFT code", "energy_above_hull_meV_per_atom": 25, "magnetic_order": "ferromagnetic", "kind_of_order_is_decided_in_this_method": false}, "notes_on_the_results": {"notes": ["The highest energy at which Cs 5p holds most of the states is −7.59 eV, and the next band begins 2.15 eV above that. The highest energy at which Rb 4p holds most of the states is −9.89 eV, and the next band begins 2.10 eV above that.", "The rest of the states lies in shells that aren't named, such as most elements' outer s, or in no orbital, as between the atoms. At the conduction-band bottom it is so large that the named shells are a poor description. Most metals' empty p shells aren't projected on, so their neighbours' counts and shares take in part of that weight.", "The remaining notes are on the crystal's structure and ground state.", "The magnetic order is undecided, since the lowest states are too close to rank with confidence.", "The gap depends on the order: in r²SCAN+U and on the same k-points, another state, with opposed spins and no net moment, has a gap that is 0.08 eV wider."]}, "run_times": {"this_property": ["Our DFT code, r²SCAN+U single point with density of states (20 atoms, 48 k-points, 432-point k-mesh for the density of states, spin-polarised): 3.7 min on 16 vCPUs (Intel Xeon)."]}}